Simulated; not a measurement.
{"formula": "Ba2Ga4AlGe3", "space_group": "P-4m2", "property": "electric field gradients and quadrupole couplings", "method": {"name": "r²SCAN", "program": "dft", "known_error": "In our tests on 74 crystals, 83 quadrupole couplings of various elements lay typically 10% from the measured ones, and within 25% four times in five, though small ones can be far off."}, "notes": ["The gradients are for atoms at rest. Vzz is the tensor's principal value of largest size. A coupling is the size of eQVzz/h, for the isotope's tabulated quadrupole moment Q (Stone, IAEA, INDC(NDS)-0833, 2021). A site's number counts its element's sites in the structure's order."], "structure": {"cell": {"a": 4.759, "c": 10.144}, "sites": [["Ba", "2g", 0, 0.5, 0.2488], ["Ga", "1a", 0, 0, 0], ["Ga", "1b", 0.5, 0.5, 0], ["Ga", "2g", 0, 0.5, 0.6223], ["Al", "1c", 0.5, 0.5, 0.5], ["Ge", "1d", 0, 0, 0.5], ["Ge", "2g", 0, 0.5, 0.8792]], "relaxed_in": "r²SCAN", "starting_structure": "a calculated one from the Alexandria database"}, "values": {"sites": {"Ba": {"Vzz_1e21_V_per_m2": 1.66, "asymmetry": 0.02, "isotope": "137Ba", "quadrupole_coupling_size_MHz": 9.45, "highest_NQR_line_MHz": 4.72}, "Ga1": {"Vzz_1e21_V_per_m2": -3.74, "asymmetry": 0.0, "isotope": "69Ga", "quadrupole_coupling_size_MHz": 15.5, "highest_NQR_line_MHz": 7.74}, "Ga2": {"Vzz_1e21_V_per_m2": -3.5, "asymmetry": 0.0, "isotope": "69Ga", "quadrupole_coupling_size_MHz": 14.5, "highest_NQR_line_MHz": 7.23}, "Ga3": {"Vzz_1e21_V_per_m2": -4.83, "asymmetry": 0.52, "isotope": "69Ga", "quadrupole_coupling_size_MHz": 20.0, "highest_NQR_line_MHz": 10.4}, "Al": {"Vzz_1e21_V_per_m2": -1.62, "asymmetry": 0.0, "Vzz_axis": "along c", "isotope": "27Al", "quadrupole_coupling_size_MHz": 5.76, "highest_NQR_line_MHz": 1.73}, "Ge1": {"Vzz_1e21_V_per_m2": -12.3, "asymmetry": 0.0, "isotope": "73Ge", "quadrupole_coupling_size_MHz": 58.1, "highest_NQR_line_MHz": 9.69}, "Ge2": {"Vzz_1e21_V_per_m2": -0.81, "asymmetry": 0.57, "isotope": "73Ge", "quadrupole_coupling_size_MHz": 3.82, "highest_NQR_line_MHz": 0.62}}}, "ground_state": {"method": "r²SCAN", "program": "dft", "energy_above_hull_meV_per_atom": 102, "magnetic_order": "none"}, "notes_on_the_results": {"notes": ["By Löwdin's projections, Al's p orbital along the axis of Vzz holds 0.72 electrons, and the two across it 0.61 each on average. These counts move charge from anions to cations, so they compare only between sites with like neighbours, and to about 0.03 electron. In our tests an imbalance of under 0.2 electron followed the gradient poorly.", "At Ba, Ga1, Ga2, Ga3, Ge1 and Ge2, a coarser mesh of k-points may change the gradient by up to a quarter, or by 0.04 × 10²¹ V/m² where it is small."]}, "run_times": {"this_property": ["r²SCAN single point with electric field gradients (10 atoms, 1,728 k-points): 25 s on 16 vCPUs (AMD EPYC).", "r²SCAN single point with electric field gradients (10 atoms, 784 k-points): 56 s on 4 vCPUs (AMD EPYC).", "r²SCAN single point (10 atoms, 384 k-points): 36 s on 4 vCPUs (AMD EPYC).", "Together these used 13 vCPU-minutes."]}}